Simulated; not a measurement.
{"material": "amorphous SiO₂/largely crystalline HfO₂ with an oxide layer of 75% Pr and 25% Zr", "family": "dipole layers between amorphous silica and largely crystalline hafnia", "design": {"dopant": "Zr", "codopant": "Pr", "share": 75}, "added_cations_1e14_per_cm2": {"Pr": 5.44, "Zr": 1.81}, "method": "Learned potentials made this structure. NEP89 quenched the two films, and PET-MAD relaxed them, and then, with every mass set to 25 u, melted the middle of the stack at 5000 K, held it at 3200 K for 4.5 ps, cooled it to 1400 K in 9 ps and then to 100 K, and relaxed it. r²SCAN in our DFT code at 500 eV (PAW, Γ point, dipole correction) then relaxed it for up to 12 steps, towards 0.12 eV/Å. Atoms tagged 0 stayed where the potentials put them, and those tagged 2 moved as one body. The undoped stacks' and crystalline oxides' values were calculated beforehand in our DFT code, with the same PAW files. A threshold shift is the vacuum step of a blank, which is the same stack with a layer of HfO₂, less this stack's. The learned potential is poor for open 4f shells, so it melted La in place of Pr, and only the DFT relaxation tells the two apart. There Pr is trivalent, with its 4f electrons held in the core, so their levels are left out of the gap.", "check_against_measurements": "This method missed its check: for six elements, differences between mean shifts were 0.32 V off, where 0.25 was allowed and predicting no change gives 0.44. That supports a large change's direction, and not its size. The other quantities are unchecked. No measured shift was compared for Pr. No measured shift was compared for Zr.", "limits": "There is no silicon channel, gate metal or fixed charge, and the layer was put at the interface by hand. The potentials have no explicit long-range electrostatics. PET-MAD's energies favour large dipoles more than r²SCAN's do, so it probably exaggerates differences between layers. The slab's free faces can set its gap. The melt's height is fixed by an assumed volume for each oxide, which the added thickness mostly repeats.", "note": "This is one small glass. Its step scatters from glass to glass by 0.6 to 1.2 V, depending on the layer, so only the mean of many is a prediction. A state's shares are as our DFT code divides it among the atoms, and another division would give other shares.", "caution": "Some of these results are doubtful; see the notes after them.", "zero_of_the_shifts": "The blank only adds HfO₂ to HfO₂, which should shift nothing, yet its vacuum step lies 0.26 ± 0.05 V from that of the stack with no layer, for an unknown cause. So the zero of these shifts is unsure by about that much, and those from the blank were mostly more negative than the measured ones.", "threshold_shift_of_all_cells_V": {"mean": -0.411, "standard_error": 0.062, "cells": 128, "mean_from_the_stack_with_no_layer": -0.146}, "r2SCAN": {"vacuum_step_hafnia_less_silica_eV": -0.64, "slab_gap_eV": 3.763, "highest_filled_state_shares": {"O": 0.94, "Si": 0.0, "Hf": 0.01, "Pr": 0.02, "Zr": 0.02}, "lowest_empty_state_shares": {"O": 0.38, "Si": 0.0, "Hf": 0.61, "Pr": 0.01, "Zr": 0.0}, "threshold_shift_V": -1.035, "largest_force_left_eV_per_angstrom": 0.075, "dopants": {"Pr": {"effective_coordination_number": 5.66, "oxygen_bond_angstrom": 2.422, "share_of_its_oxygens_on_Si": 0.23, "share_of_its_oxygens_on_Hf": 0.64}, "Zr": {"effective_coordination_number": 5.27, "oxygen_bond_angstrom": 2.072, "share_of_its_oxygens_on_Si": 0.17, "share_of_its_oxygens_on_Hf": 0.67}}, "Si_O_Si_bridges": 45, "oxygens_on_one_Si": 6, "O_O_bonds": 0}, "structure_from_the_learned_potentials": {"cell_angstrom": [10.5, 10.5, 30.0], "elements": "O O O Si O O O Si Si Si O O O O Si O O O O O O O O O O Si Si O O O Si Si O Si O O Si O O O Si Si Si O Si O O Si O O O O O O O O Si O Si O O Si Si O Si O Si Si O Si O O O Hf O O Hf O O Hf O O O Hf O O Hf Hf Hf O O Hf Hf O O O Hf Hf O O O O O O O Hf O Hf Hf Hf O O O O O O O Hf O O Hf O O Hf O Hf O O O Hf Hf O Hf O O O O O O O O Hf Hf O Pr O O Pr Zr O Pr O O Pr Zr O O O O O Pr O O Pr O", "tags": "100111011010110110000010100110101110001000001010011100100010110000110111221221111112122221112211212222122111121212221111221121111111212112222121111111111111111111111", "positions_angstrom": [[6.818, 9.933, 12.738], [8.244, 7.063, 5.427], [1.873, 1.411, 7.246], [3.688, 2.851, 13.969], [1.325, 5.032, 12.229], [2.478, 6.274, 10.359], [1.326, 9.439, 7.515], [6.828, 6.471, 11.042], [10.079, 2.685, 9.888], [7.905, 9.722, 8.722], [4.031, 1.402, 14.64], [9.821, 8.393, 6.705], [7.846, 7.594, 11.608], [2.415, 2.805, 12.901], [4.308, 3.884, 6.635], [1.251, 0.046, 11.895], [5.777, 3.238, 10.481], [9.495, 9.501, 9.052], [7.973, 9.884, 5.512], [5.726, 4.216, 5.912], [7.394, 2.097, 5.779], [3.8, 10.243, 7.74], [2.607, 7.682, 15.492], [7.485, 3.846, 7.828], [7.366, 5.915, 9.59], [7.238, 3.66, 6.216], [0.405, 1.994, 6.995], [0.993, 3.07, 10.587], [7.454, 2.787, 12.71], [1.698, 5.361, 7.982], [4.528, 7.683, 12.477], [2.68, 9.256, 8.363], [3.396, 3.946, 10.72], [2.144, 9.272, 11.52], [9.579, 1.55, 10.928], [7.784, 0.582, 7.841], [1.443, 4.853, 6.451], [3.001, 4.612, 5.941], [4.995, 3.272, 13.057], [8.394, 4.509, 5.437], [8.338, 4.94, 8.686], [3.43, 1.327, 7.636], [1.965, 6.646, 8.921], [0.536, 7.417, 8.978], [7.752, 9.239, 11.659], [4.382, 4.26, 8.239], [9.212, 4.076, 9.804], [0.031, 8.687, 8.108], [7.431, 8.528, 7.684], [2.379, 9.497, 9.936], [3.615, 9.04, 12.19], [9.3, 9.664, 11.96], [0.649, 3.451, 6.359], [0.347, 5.81, 5.648], [7.212, 9.717, 10.16], [4.195, 2.248, 6.548], [9.213, 5.822, 5.963], [9.158, 5.789, 7.59], [6.235, 3.608, 12.039], [9.852, 1.128, 6.115], [3.419, 6.49, 12.769], [2.087, 3.676, 11.586], [8.248, 0.815, 6.288], [3.086, 7.684, 8.302], [8.273, 8.459, 6.268], [10.147, 2.132, 8.391], [2.076, 6.451, 11.899], [4.395, 3.335, 9.603], [3.798, 1.894, 9.108], [10.194, 0.494, 12.079], [1.308, 7.888, 12.014], [5.363, 7.213, 11.133], [9.158, 1.029, 22.297], [5.235, 9.865, 22.998], [9.928, 1.162, 18.0], [3.961, 2.723, 24.196], [5.434, 6.186, 22.685], [9.455, 7.919, 21.812], [7.162, 6.872, 21.692], [6.736, 5.211, 17.607], [2.644, 5.23, 18.81], [6.138, 2.16, 16.411], [7.812, 2.582, 19.229], [2.854, 7.748, 23.942], [4.825, 0.408, 18.292], [1.066, 4.399, 22.503], [5.328, 2.652, 22.655], [7.788, 0.986, 23.834], [0.397, 6.395, 22.485], [2.882, 2.39, 19.355], [10.027, 5.693, 20.652], [10.175, 4.501, 16.468], [2.614, 4.402, 23.805], [3.415, 9.703, 24.391], [8.914, 3.772, 22.032], [5.063, 4.323, 18.242], [10.496, 2.597, 22.762], [7.836, 1.873, 17.377], [6.034, 8.134, 23.487], [6.883, 5.973, 24.183], [3.82, 4.306, 22.16], [6.349, 4.371, 22.278], [7.797, 5.293, 19.362], [8.748, 9.507, 23.796], [1.16, 8.343, 23.033], [4.003, 4.304, 20.03], [4.127, 8.05, 18.286], [5.988, 9.138, 18.321], [9.151, 3.719, 20.029], [8.009, 7.607, 23.357], [0.363, 2.934, 15.544], [9.157, 2.656, 24.315], [2.465, 10.278, 19.927], [1.483, 2.732, 24.368], [1.585, 6.157, 24.246], [1.138, 0.74, 22.827], [5.029, 9.433, 20.573], [8.389, 7.04, 20.119], [1.9, 0.939, 17.172], [9.907, 7.624, 18.815], [10.246, 9.836, 22.234], [3.888, 7.776, 22.284], [10.36, 10.158, 20.187], [4.175, 0.796, 20.138], [6.172, 0.043, 24.573], [1.146, 1.186, 19.24], [0.858, 6.12, 16.926], [5.782, 5.778, 15.901], [7.534, 10.429, 17.782], [3.586, 7.87, 20.213], [9.279, 9.622, 18.525], [6.904, 7.277, 17.648], [7.92, 4.299, 23.681], [4.708, 6.186, 20.502], [6.451, 0.924, 22.269], [1.762, 7.077, 20.598], [8.371, 7.915, 14.92], [6.682, 2.738, 24.164], [9.313, 6.032, 23.693], [3.838, 0.926, 22.32], [4.039, 6.014, 24.204], [0.804, 6.085, 19.042], [2.714, 1.122, 23.966], [5.079, 2.611, 20.563], [0.131, 7.822, 15.086], [5.386, 7.806, 13.793], [8.607, 1.334, 15.556], [9.66, 3.542, 13.387], [0.152, 0.805, 15.834], [0.241, 2.461, 20.583], [3.261, 9.725, 15.909], [6.732, 5.166, 12.024], [9.84, 5.353, 14.694], [3.416, 5.939, 16.51], [6.574, 7.638, 15.426], [10.114, 9.415, 16.724], [3.405, 3.867, 15.195], [8.216, 4.069, 16.81], [1.25, 10.014, 14.806], [10.102, 1.292, 13.461], [6.626, 1.032, 14.306], [7.647, 8.838, 19.633], [5.686, 9.282, 16.213], [3.978, 2.37, 17.076], [10.444, 4.273, 18.525]]}, "structure_after_r2SCAN": {"cell_angstrom": [10.5, 10.5, 30.0], "elements": "O O O Si O O O Si Si Si O O O O Si O O O O O O O O O O Si Si O O O Si Si O Si O O Si O O O Si Si Si O Si O O Si O O O O O O O O Si O Si O O Si Si O Si O Si Si O Si O O O Hf O O Hf O O Hf O O O Hf O O Hf Hf Hf O O Hf Hf O O O Hf Hf O O O O O O O Hf O Hf Hf Hf O O O O O O O Hf O O Hf O O Hf O Hf O O O Hf Hf O Hf O O O O O O O O Hf Hf O Pr O O Pr Zr O Pr O O Pr Zr O O O O O Pr O O Pr O", "tags": "100111011010110110000010100110101110001000001010011100100010110000110111221221111112122221112211212222122111121212221111221121111111212112222121111111111111111111111", "positions_angstrom": [[6.747, 9.992, 12.772], [8.244, 7.063, 5.427], [1.873, 1.411, 7.246], [3.576, 3.101, 13.909], [1.195, 5.053, 12.124], [2.464, 6.343, 10.372], [1.326, 9.439, 7.515], [6.822, 6.503, 11.013], [10.001, 2.658, 9.883], [7.905, 9.722, 8.722], [3.95, 1.686, 14.641], [9.821, 8.393, 6.705], [7.782, 7.668, 11.595], [2.352, 2.856, 12.854], [4.308, 3.884, 6.635], [1.175, 0.059, 11.833], [5.689, 3.332, 10.464], [9.495, 9.501, 9.052], [7.973, 9.884, 5.512], [5.726, 4.216, 5.912], [7.394, 2.097, 5.779], [3.8, 10.243, 7.74], [2.535, 8.061, 15.224], [7.485, 3.846, 7.828], [7.393, 5.952, 9.571], [7.238, 3.66, 6.216], [0.405, 1.994, 6.995], [0.908, 2.984, 10.588], [7.225, 2.727, 12.65], [1.698, 5.361, 7.982], [4.456, 7.642, 12.354], [2.68, 9.256, 8.363], [3.246, 3.964, 10.639], [2.071, 9.282, 11.481], [9.441, 1.485, 10.832], [7.784, 0.582, 7.841], [1.443, 4.853, 6.451], [3.001, 4.612, 5.941], [4.854, 3.577, 13.008], [8.394, 4.509, 5.437], [8.338, 4.94, 8.686], [3.43, 1.327, 7.636], [1.965, 6.646, 8.921], [0.536, 7.417, 8.978], [7.699, 9.316, 11.705], [4.382, 4.26, 8.239], [9.18, 4.071, 9.805], [0.031, 8.687, 8.108], [7.431, 8.528, 7.684], [2.311, 9.524, 9.904], [3.566, 9.007, 12.064], [9.244, 9.744, 12.112], [0.649, 3.451, 6.359], [0.347, 5.81, 5.648], [7.225, 9.77, 10.17], [4.195, 2.248, 6.548], [9.213, 5.822, 5.963], [9.158, 5.789, 7.59], [6.126, 3.697, 12.006], [9.852, 1.128, 6.115], [3.337, 6.484, 12.743], [1.96, 3.69, 11.546], [8.248, 0.815, 6.288], [3.086, 7.684, 8.302], [8.273, 8.459, 6.268], [10.147, 2.132, 8.391], [1.976, 6.462, 11.893], [4.314, 3.36, 9.601], [3.798, 1.894, 9.108], [10.148, 0.59, 12.046], [1.219, 7.914, 12.016], [5.299, 7.116, 11.026], [8.926, 1.549, 22.02], [5.002, 10.386, 22.72], [9.748, 1.637, 17.728], [3.728, 3.243, 23.918], [5.201, 6.706, 22.408], [9.219, 8.446, 21.529], [6.927, 7.404, 21.405], [6.568, 5.56, 17.415], [2.427, 5.74, 18.542], [6.019, 2.685, 16.23], [7.596, 3.224, 18.852], [2.622, 8.269, 23.664], [4.614, 0.852, 18.03], [0.834, 4.919, 22.225], [5.095, 3.173, 22.378], [7.556, 1.506, 23.556], [0.164, 6.915, 22.208], [2.666, 2.897, 19.126], [9.804, 6.227, 20.378], [10.054, 5.049, 16.173], [2.382, 4.922, 23.527], [3.183, 10.224, 24.113], [8.686, 4.295, 21.755], [4.835, 4.776, 18.022], [10.263, 3.117, 22.484], [7.761, 2.41, 17.069], [5.801, 8.654, 23.209], [6.65, 6.494, 23.905], [3.588, 4.826, 21.882], [6.116, 4.892, 22.001], [7.6, 5.805, 19.136], [8.516, 10.027, 23.518], [0.927, 8.864, 22.755], [3.761, 4.798, 19.775], [3.903, 8.597, 17.985], [5.844, 9.636, 18.067], [8.968, 4.267, 19.765], [7.777, 8.128, 23.079], [0.189, 3.368, 15.428], [8.924, 3.176, 24.037], [2.267, 10.773, 19.686], [1.251, 3.252, 24.09], [1.352, 6.678, 23.969], [0.906, 1.26, 22.549], [4.832, 9.927, 20.316], [8.151, 7.582, 19.832], [1.741, 1.39, 16.986], [9.685, 8.152, 18.543], [10.013, 10.356, 21.956], [3.655, 8.296, 22.006], [10.156, 10.669, 19.912], [3.974, 1.281, 19.895], [5.939, 0.563, 24.295], [0.946, 1.677, 18.999], [0.684, 6.692, 16.667], [5.596, 6.174, 15.777], [7.357, 10.94, 17.426], [3.383, 8.368, 19.936], [9.096, 10.126, 18.217], [6.653, 7.709, 17.528], [7.688, 4.82, 23.403], [4.481, 6.693, 20.223], [6.219, 1.445, 21.991], [1.547, 7.613, 20.315], [8.289, 8.08, 14.961], [6.449, 3.259, 23.886], [9.08, 6.552, 23.415], [3.605, 1.447, 22.042], [3.807, 6.534, 23.927], [0.588, 6.628, 18.765], [2.481, 1.642, 23.688], [4.861, 3.105, 20.29], [0.084, 8.237, 14.795], [5.411, 7.804, 13.576], [8.479, 1.905, 15.188], [9.239, 3.678, 13.461], [0.083, 1.216, 15.585], [0.024, 2.976, 20.31], [3.107, 10.082, 15.964], [6.822, 5.186, 12.002], [9.87, 5.764, 14.354], [3.257, 6.305, 16.288], [6.453, 7.98, 15.266], [9.915, 9.898, 16.409], [3.219, 4.179, 15.059], [8.095, 4.591, 16.445], [1.219, 10.398, 14.661], [10.176, 1.568, 13.306], [6.391, 1.131, 14.336], [7.459, 9.422, 19.366], [5.565, 9.738, 15.892], [3.84, 2.821, 16.935], [10.239, 4.824, 18.254]]}, "notes_on_the_results": {"known_limit": "Where our DFT code holds a lanthanide's 4f shell in the core, it uses pslibrary's PAW files with an added f projector. That projector was set by agreement with VASP, so a repeat in VASP isn't wholly independent. "}, "run_times": ["melt and quench of 2 cells with the learned potential PET-MAD, 64 runs (165 atoms): 2,134 to 5,197 s each on 4 vCPUs (AMD EPYC, Intel Xeon).", "r²SCAN relaxation in our DFT code, 128 runs (165 atoms): 143 to 984 s each on 16 vCPUs (AMD EPYC, Intel Xeon).", "HSE06 single point in our DFT code, 4 runs (165 atoms): 661 to 1,002 s each on 16 vCPUs (AMD EPYC, Intel Xeon)."]}